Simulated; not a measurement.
{"formula": "Zn3In2S6", "space_group": "P3m1", "property": "Bader charges", "method": {"name": "r²SCAN+rVV10, with Bader's analysis of the density", "program": "our DFT code", "known_error": "In our tests on over 100 crystals, our DFT code's and VASP's mean charges of an element differed by 0.01 e in the median, and by about 0.3 e at most, in perchlorates, where our DFT code's match a calculation with all the electrons."}, "notes": ["Sites are numbered by element in the order of the structure's list, and are given only where an element's atoms differ by 0.05 e or more.", "A Bader charge is not an oxidation state: in a salt it's usually smaller, and in an alloy it also counts how the atoms share the space.", "Our own script averages the atoms' charges, and gives any maximum of the density on a bond between two like atoms of a non-metal or metalloid to those atoms."], "caution": "The crystal's structure or ground state is in some doubt; see the notes after the results.", "values": {"mean_charges_e": {"Zn": 0.96, "In": 1.37, "S": -0.94}, "charges_of_unlike_sites_e": {"In1": 1.29, "In2": 1.46, "S1": -0.8, "S2": -0.95, "S3": -0.99, "S4": -0.96, "S5": -0.98, "S6": -0.96}, "mean_basin_volumes_Å3": {"Zn": 13.2, "In": 16.7, "S": 26.8}}, "structure": {"cell": {"a": 3.859, "c": 18.157}, "sites": [["Zn", "1a", 0, 0, 0], ["Zn", "1a", 0, 0, 0.4221], ["Zn", "1b", "1/3", "2/3", 0.5892], ["In", "1b", "1/3", "2/3", 0.1845], ["In", "1c", "2/3", "1/3", 0.7957], ["S", "1a", 0, 0, 0.2401], ["S", "1a", 0, 0, 0.556], ["S", "1a", 0, 0, 0.8764], ["S", "1b", "1/3", "2/3", 0.0461], ["S", "1b", "1/3", "2/3", 0.3847], ["S", "1b", "1/3", "2/3", 0.7232]], "relaxed_in": "r²SCAN+rVV10", "starting_structure": "a calculated one from the Materials Project"}, "ground_state": {"method": "r²SCAN+rVV10", "program": "our DFT code", "energy_above_hull_meV_per_atom": 78, "magnetic_order": "none"}, "notes_on_the_results": {"notes": ["The remaining notes are on the crystal's structure and ground state.", "In r²SCAN+rVV10, a gap as narrow as this crystal's is often half the real one, or less."]}, "run_times": {"this_property": ["Our DFT code, r²SCAN+rVV10 single point with Bader charges (11 atoms, 200 k-points): 29 s on 4 vCPUs (AMD EPYC)."]}}